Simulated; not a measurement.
{"formula": "RbK2BN2", "space_group": "I4/mmm", "property": "spin–orbit splittings at the band edges", "method": {"name": "r²SCAN with spin–orbit coupling", "program": "dft", "known_error": "In our tests on 11 semiconductors with no atom heavier than tellurium, r²SCAN's split-off energies were typically 5% under the measured ones (in Carrier and Wei, arXiv:cond-mat/0403409), while its gaps are usually too narrow, and its spin splittings have had only one test against measurement (Sakano et al., arXiv:1205.3005)."}, "notes": ["The bands, and so the gap, were made self-consistent with spin–orbit coupling, with no atom moved.", "The crystal has an inversion, which with time reversal keeps every level twofold, so no band's spins are split.", "Coordinates of k are in the reciprocal axes of the conventional cell.", "The remaining notes are on the crystal's structure and ground state.", "The gap in r²SCAN is typically 20 to 30% too narrow, by our tests."], "values": {"r²SCAN_gap_without_the_coupling_eV": 1.91, "r²SCAN_gap_with_the_coupling_eV": 1.92, "valence_top_at": "near k = (0.17, 0.17, 0)", "conduction_bottom_at": "Γ", "valence_spin_splitting_meV": 0, "valence_spin_splitting_coefficient_α_eV_Å": 0, "conduction_spin_splitting_meV": 0, "conduction_spin_splitting_coefficient_α_eV_Å": 0}, "structure": {"cell": {"a": 4.592, "c": 11.552}, "sites": [["Rb", "2a", 0, 0, 0], ["K", "4d", 0, 0.5, 0.25], ["B", "2b", 0, 0, 0.5], ["N", "4e", 0, 0, 0.3831]], "relaxed_in": "r²SCAN", "starting_structure": "a calculated one from the Alexandria database"}, "ground_state": {"method": "r²SCAN", "program": "dft", "energy_above_hull_meV_per_atom": 15, "magnetic_order": "none"}, "notes_on_the_results": {"notes": ["Without the coupling, neither edge is a threefold level that lies clear of the other bands, so no split-off energy is given."]}, "run_times": {"this_property": ["r²SCAN+SOC single point with band energies (6 atoms, 75 k-points, with a search for the band edges over many further k-points): 7 s on 16 vCPUs (Intel Xeon)."]}}